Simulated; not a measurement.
{"step": "HI* → H* + I*", "face": "Mo(321)", "about": "Part of a network of reactions for the thermal atomic layer deposition of Mo on itself. The slab was cut from the crystal at rev-vdW-DF2's lattice (a = 3.149 Å), and is 8.2 Å thick, with its lowest 45% of atoms held. It has narrow (110) terraces, between close-packed steps. In rev-vdW-DF2's tests of this slab with Cl, CO and an adatom, a finer k-mesh than the energies' moved an energy of adsorption by up to 0.02 eV (0.9%), a wider cell (where the site was the same) by 0.010 eV (0.5%), and more held layers by 0.007 eV (0.4%), where the percentages are of those energies' mean size.", "method": "Plane-wave PAW DFT in our DFT code. rev-vdW-DF2 made the structures and vibrations, from starts that learned potentials proposed, and r²SCAN+rVV10, optB88-vdW and RPBE are single points on those structures. optB88-vdW is close kin to rev-vdW-DF2, so their agreement shows little, and RPBE has no dispersion, so it binds large fragments too weakly. A star marks what is adsorbed. Each fragment is alone in its cell on a clean face, where a film that grows is crowded and rough. Energies are electronic, with no zero-point energy unless they say so. The slab is Mo66, with its lowest 30 atoms held, in a cell of 1.11 nm² by 25 Å, with a dipole correction. Its k-mesh is 2×2 shifted for structures and 3×3 for energies, which are extrapolated from a Gaussian smearing of 0.2 eV. Each energy had a search for lower electronic states. rev-vdW-DF2's also tested for a magnet, and the other methods have spin only where it found one. Wavenumbers are with the slab held still, so by the reduced mass the stretch of a bond to one of its atoms is too low, by up to about half where that atom is much the lighter. Reactants and products are each at their lowest found, and apart, from runs that aren't among those timed here. Free molecules and solids were relaxed in rev-vdW-DF2 too, in cells and meshes of their own, and each method has one cutoff for them and the slab. Atoms count as bonded within 1.22 times the sum of their covalent radii plus 0.1 Å, and hollows of different stacking aren't told apart.", "search": "The learned potential PET-MAD began 18 scans and 40 guesses with the bonds half made, and refined the lowest, which it also tried at 24 other places. Another learned potential climbed from 32 copies of the lowest tops. DFT tried 4 of the lowest paths, and a lower one may exist. Moves between sites and conformers are taken to be faster than the step. One calculator jumped between all these structures, which is the likely cause of any warning on its trajectory's energy.", "known_errors": ["Against 15 barriers of small molecules on Ru, Rh, Ir and NiAl, derived from measurements (three are those of functionals that match molecular beams, one of them RPBE), the mean absolute error was 0.41 eV (46% of the mean size) in rev-vdW-DF2, 0.50 (55%) in r²SCAN+rVV10, 0.35 (39%) in optB88-vdW and 0.16 (18%) in RPBE. On average rev-vdW-DF2 put the 7 from the gas 0.56 eV (77%) too low, the 5 splittings on the surface 0.29 eV (31%) too low and the 3 recombinations 0.28 eV (22%) too high. In rev-vdW-DF2, 29 differences between them of over 0.2 eV (0.87 on average) were 58% off, and 86% had the right sign. So rev-vdW-DF2 missed our pass mark (0.2 eV and 25%, with differences under 50% off and 85% right in sign). RPBE met it. Trends between faces are barely tested. No measured case had a halogen, a precursor or a large ligand, or was on Mo or a silicide.", "A random 162 steps were searched again on PET-MAD alone, about three times as hard and from another seed. In rev-vdW-DF2 its top was over 0.1 eV lower (about 14% of a typical barrier) in 24, and that much higher in 11. Only 10 of the lower ones were converged saddles that lead to the products, and those were at most 0.5 eV lower.", "As a test of the program alone, VASP made r²SCAN+rVV10 single points on the same structures for 1099 steps of smaller fragments without spin. Its barriers differed from our DFT code's by a mean 0.004 eV (0.6% of their mean size), and by at most 0.03."], "outcome": "The top is a saddle that was converged on DFT's forces, with a negative curvature along its mode. DFT relaxations from its two sides gave the structures before and after it. Those could stop at 0.05 eV/Å, so either may be a shelf and no true minimum. The saddle's mode hardly changes the reacting I–H distance, so it's mainly another motion, such as a turn, a slide or an approach to the slab.", "top_above_the_reactants_eV": {"rev-vdW-DF2": 0.11, "r²SCAN+rVV10": 0.11, "optB88-vdW": 0.11, "RPBE": 0.09, "range": "0.02 eV, 19% of their mean size (0.00 eV without RPBE)"}, "top_above_the_free_molecule_eV": {"rev-vdW-DF2": -0.85, "r²SCAN+rVV10": -0.96, "optB88-vdW": -0.85, "RPBE": -0.33, "range": "0.63 eV, 84% of their mean size (0.11 eV without RPBE)", "signs": "agree"}, "reaction_energy_eV": {"rev-vdW-DF2": -2.47, "r²SCAN+rVV10": -2.75, "optB88-vdW": -2.47, "RPBE": -2.46, "range": "0.29 eV, 11% of their mean size (0.28 eV without RPBE)", "signs": "agree"}, "rates": {"about": "By transition-state theory, at kT/h over the highest in free energy of the top and the two sides, with no tunnelling, diffusion or count of equivalent paths. Where two fragments meet, a constant is per site, and is to be multiplied by both coverages. The adsorbate's atoms vibrate harmonically on a rigid slab, with imaginary modes and those under 50 cm⁻¹ raised to that, which understates the entropy of what is loosely bound.", "°C": [200, 300, 400], "forward": {"rev-vdW-DF2_zero_point_change_to_the_top_eV": -0.01, "rev-vdW-DF2_prefactor_over_the_top_at_300_°C_per_s": "1.6e+12", "log10_rate_constant_per_s": {"rev-vdW-DF2": [11.1, 11.3, 11.4], "r²SCAN+rVV10": [11.2, 11.4, 11.5], "optB88-vdW": [11.2, 11.3, 11.5], "RPBE": [11.3, 11.5, 11.6], "range": [0.2, 0.2, 0.2], "range_without_RPBE": [0.1, 0.1, 0.1]}}, "backward": {"rev-vdW-DF2_zero_point_change_to_the_top_eV": -0.04, "rev-vdW-DF2_prefactor_over_the_top_at_300_°C_per_s": "3.1e+12", "log10_rate_constant_per_s": {"rev-vdW-DF2": [-14.7, -9.9, -6.5], "r²SCAN+rVV10": [-17.5, -12.3, -8.6], "optB88-vdW": [-14.7, -9.9, -6.5], "RPBE": [-14.3, -9.6, -6.3], "range": [3.2, 2.7, 2.3], "range_without_RPBE": [2.8, 2.4, 2.1]}}, "from_the_gas": {"about": "Of an ideal gas that is trapped at every collision, and then either leaves or takes this step, on 15 sites a nm².", "collisions_per_site_and_s_at_10_Pa": [7100.0, 6500.0, 6000.0], "log10_chance_per_collision": {"rev-vdW-DF2": [0.0, 0.0, 0.0], "r²SCAN+rVV10": [0.0, 0.0, 0.0], "optB88-vdW": [0.0, 0.0, 0.0], "RPBE": [-0.2, -0.4, -0.6], "range": [0.2, 0.4, 0.6], "range_without_RPBE": [0.0, 0.0, 0.0]}}}, "in_rev-vdW-DF2": {"apart": {"HI*": "I to 2 Mo", "H*": "H to 2 Mo", "I*": "I to 3 Mo"}, "along_the_path": {"before": {"eV_against_the_top_on_the_structures_mesh": -0.05, "parting_I1–H2_Å": 1.73, "bonded": "I to 2 Mo"}, "top": {"eV_against_the_top_on_the_structures_mesh": 0.0, "parting_I1–H2_Å": 1.71, "bonded": "I to 2 Mo"}, "after": {"eV_against_the_top_on_the_structures_mesh": -2.53, "parting_I1–H2_Å": 3.85, "bonded": "I to 2 Mo; H to 3 Mo"}}, "at_the_top": {"bonds_to_the_slab_Å": {"I1–Mo(s)": [2.83, 2.85]}, "own_bonds_Å": {"I1–H2": 1.71}, "bader_charge_e": -0.07, "bader_charges_e": {"I1": 0.01, "H2": -0.07}, "work_function_eV": {"clean": 4.45, "with_it": 4.01}, "d_band_centre_of_the_bonded_atoms_when_clean_eV": -0.15, "largest_move_of_a_slab_atom_Å": 0.08, "wavenumbers_cm-1": "21i 59 98 304 358 1570", "structure_Å": "I1 0.00 0.00 2.46; H2 1.19 1.21 2.70; Mo(s) -1.36 0.62 0.03; Mo(s) 0.69 -1.31 0.04"}}, "notes": ["No barrier was sought between the gas and its adsorbed state."], "run_times": ["a search for a fragment's poses with the learned potential PET-MAD (68 atoms): 79 s on 16 vCPUs (AMD EPYC).", "a search for a step's saddles with the learned potential PET-MAD (68 atoms): 481 s on 16 vCPUs (AMD EPYC).", "rev-vdW-DF2 search for a saddle and its ends in our DFT code, with the learned potential PET-MAD choosing the steps, 2 runs (68 atoms): 455 to 4,056 s each on 16 vCPUs (AMD EPYC, Intel Xeon).", "rev-vdW-DF2 relaxation of a slab in our DFT code (66 atoms): 29 s on 16 vCPUs (AMD EPYC).", "rev-vdW-DF2 single point on a slab in our DFT code, with a search for lower electronic states, 3 runs (66 to 68 atoms): 16 to 1,003 s each on 16 vCPUs (AMD EPYC, Intel Xeon).", "r²SCAN+rVV10 single point on a slab in our DFT code, with a search for lower electronic states, 2 runs (66 to 68 atoms): 117 to 162 s each on 16 vCPUs (AMD EPYC).", "optB88-vdW single point on a slab in our DFT code, with a search for lower electronic states, 2 runs (66 to 68 atoms): 36 to 141 s each on 16 vCPUs (AMD EPYC).", "RPBE single point on a slab in our DFT code, with a search for lower electronic states, 2 runs (66 to 68 atoms): 34 to 59 s each on 16 vCPUs (AMD EPYC, Intel Xeon).", "searches for saddles and their ends with a learned potential, and not DFT (68 atoms): 5 s on one shared H100.", "rev-vdW-DF2 force constants of an adsorbate by finite differences in our DFT code (68 atoms): 561 s on 16 vCPUs (AMD EPYC)."]}